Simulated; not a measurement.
{"formula": "Hf2ZrCu6", "space_group": "P6/mmm", "property": "Bader charges", "method": {"name": "r²SCAN, with Bader's analysis of the density", "program": "our DFT code", "known_error": "In our tests on over 100 crystals, our DFT code's and VASP's mean charges of an element differed by 0.01 e in the median, and by about 0.3 e at most, in perchlorates, where our DFT code's match a calculation with all the electrons."}, "notes": ["A Bader charge is not an oxidation state: in a salt it's usually smaller, and in an alloy it also counts how the atoms share the space.", "Our own script averages the atoms' charges, and gives any maximum of the density on a bond between two like atoms of a non-metal or metalloid to those atoms.", "Electrons between the atoms, as in an electride, count as an atom's unless the density has a maximum there.", "The values leave out spin–orbit coupling."], "structure": {"cell": {"a": 7.355, "c": 2.861}, "sites": [["Hf", "2c", "1/3", "2/3", 0], ["Zr", "1a", 0, 0, 0], ["Cu", "6k", 0.3347, 0, 0.5]], "relaxed_in": "r²SCAN", "starting_structure": "a calculated one from the Alexandria database"}, "values": {"mean_charges_e": {"Hf": 1.38, "Zr": 1.34, "Cu": -0.68}, "mean_basin_volumes_Å3": {"Hf": 14.3, "Zr": 14.3, "Cu": 15.2}}, "ground_state": {"method": "r²SCAN", "program": "our DFT code", "energy_above_hull_meV_per_atom": 39, "magnetic_order": "none"}, "run_times": {"this_property": ["Our DFT code, r²SCAN single point with Bader charges (9 atoms, 833 k-points): 28 s on 4 vCPUs (AMD EPYC)."]}}